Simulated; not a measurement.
{"property": "capture of carriers at a defect's level", "host": "α-quartz SiO₂", "formula": "SiO2", "space_group": "P3_221", "defect": "an interstitial O next to an interstitial O", "symbol": "O_i–O_i", "level": "(-2/-3)", "series": ["Capture at the levels of O_i–O_i in α-quartz SiO₂", "Capture at the (-2/-3) level of O_i in α-quartz SiO₂, alone and with a neighbouring defect"], "method": "Every value is calculated by DFT, and not measured, in our plane-wave PAW DFT code. Each is under its method's name: the screened hybrid HSE06; DD-r²SCAN, which is r²SCAN with a share of 1/ε∞ = 0.417 of unscreened exact exchange; the middle-range hybrid HISS; or plain r²SCAN, whose gap is too narrow. The cell has 144 sites, on r²SCAN's lattice, with one mean-value k-point and smooth cutoffs centred on 510 eV (HSE06 and HISS) and 540 eV (DD-r²SCAN and r²SCAN). Each charge's start came from a search of many sites, shapes and spins in r²SCAN and HSE06, on an earlier build. HSE06 relaxed those starts. To find two states that a downhill path joins, one charge's structure is then given the other charge and relaxed. Each method relaxed both states at those spins, and followed each along the line through the minima, with closed shells kept unpolarised. Lower electronic states were searched for at both minima's structures, and not at the other points. The points take a looser SCF tolerance than the default, which moved a test's energy by under 0.2 meV. Where the carrier leaves its orbital on the defect, the difference of the two curves is extended as a straight line. Levels have Kumagai and Oba's correction (Phys. Rev. B 89, 195205), and count from that method's own band edges. The ions beyond the cell are added, as a second vibration that a point charge displaces, to the relaxation energies, Huang–Rhys factors, light, barriers and cross-sections. Cross-sections follow Alkauskas, Yan and Van de Walle (Phys. Rev. B 90, 075202), on each method's anharmonic curves. All take HSE06's electron–phonon coupling with the bands within 26 meV of the edge, uncorrected for the cell's charge, and a point charge's Sommerfeld factor at HSE06's harmonic mean mass. That analysis is by our own code. There is no spin–orbit coupling, dispersion term, vibrational entropy or narrowing of the gap by vibrations.", "lab_check": {"result": "This kind missed most of the marks that were set before it was compared with measurements. Only its levels passed. The figures are HSE06's, mostly for Si, Ge and GaN, and no gate oxide or silicon nitride was checked.", "levels": "Passed in HSE06 and DD-r²SCAN, and missed in the other two. 55 of 57 were found, and missed by 0.13 eV on average (10% of the gap), and by up to 0.67. DD-r²SCAN's missed by 0.13, HISS's by 0.18 and r²SCAN's by 0.28. Differences within a host missed by 0.14 eV, which is 90% of their mean size, though those over 0.2 eV had the right sign in 93% of pairs. The only three in oxides (Ga₂O₃ and ZnO) were all about 0.4 eV too shallow (34 to 71% of their depth). HSE06's gaps of GaN and AlN are 8% too narrow, and the other hybrids' 5 to 16% too wide. Oxides' gaps may be further off.", "relaxation_energies": "Missed. 20 were too large by 0.17 eV on average (53% of the measured mean), as an offset and not a factor, and the other hybrids' were larger still. In GaN about 0.07 eV of that comes from how the measured ones are defined. Changes within a host were good to 28%, and those over 0.1 eV had the right sign in 96% of pairs. Ten phonon energies were 37% too low, largely as they leave out the ions beyond the cell.", "light": "Missed. All 16 energies were too low, by 0.45 eV on average (17%; DD-r²SCAN's missed by 12% and HISS's by 11%) and by up to 1.3 in ZnO, though changes over 0.2 eV within a host all had the right sign. Ten widths in GaN were within 11% on average, but their order was unreliable.", "cross_sections": "Missed badly. 30 of 44 got a value. The 16 that release under three times their relaxation energy were off by a median factor of 10, and by up to 10⁵. The other 14 were off by a median factor of about 6,000, and by up to 10¹⁰ or more, nearly all too low, as were all 7 at attractive centres.", "barriers": "Missed. The cross-sections' own had a value for only 11, which missed by 0.02 eV on average, or as much as their size. Of the 16 classical barriers on the curves, 8 were under 0.1 eV, and the rest were 0.12 to 2.3 eV. So a high barrier or a small cross-section here doesn't show that the real capture is slow."}, "known_error": "A random sample, of 69 levels of 25 defects, was repeated in HSE06 in a cell about twice as large, at one k-point. In gaps over 2 eV the levels moved by 0.3% of the gap on average, the relaxation energies by 1.5% of their mean and the barriers by 5% of theirs. In narrower gaps those were 1.3%, 7% and 27%, the last mostly in a few cases. Cross-sections typically moved under twofold, but at worst by over 10⁵ (in Ge). By the later, fuller set of those repeats, about one in nine distances between the minima, and one in seven Huang–Rhys factors, moved by 10% or more. Searching 26 crossings in all coordinates changed their barriers by about 20% of their mean, and lowered 5 by over 0.1 eV. In a small cell, VASP's HSE06 repeated 172 sums of the two relaxation energies to 0.3% of their mean in the wider gaps, and to 0.5% in the narrower. In one more it ended in another electronic state, and was 55% higher. A barrier that rests on an extended curve is rough. Searching 61 defects again, with three times the random moves, found a lower state at 7 of their 183 stable charges (4%).", "definitions": "Q is the mass-weighted distance along the straight line from the higher charge's minimum (x = 0) to the lower's (x = 1). A charge's relaxation energy is its energy at the other's structure above its own minimum. Its phonon energy is from the cell's curvature along Q about that minimum, and its Huang–Rhys factor counts the phonons in its relaxation. A barrier on the curves is the least classical energy at which the two states meet, with the carrier at its band's edge. Tunnelling or a crossing off the line can make a real activation energy far lower, and a repulsive centre's field adds to it. Marcus's is (released − λ)²/4λ, for the mean relaxation energy λ, where the two are within twofold. A capture is inverted if it releases more than the final charge's relaxation energy. Light's energies are vertical ones, between the level and that band's edge. They're given where they lie in the gap and both charges keep the carrier on the defect, and don't show that it glows. A width is at half height, for a Gaussian. It takes one vibration along the line for all those in the cell, and so is narrower than they would give wherever soft and stiff ones both take part. A cross-section is for direct capture by many phonons alone, into one final structure, and is the coefficient over √(3kT/m), with the density-of-states mass. It leaves out capture through excited or hydrogen-like states, other vibrations, Auger capture and light, so a real one can be far larger. The carrier is taken to be in its band, though many oxides trap holes by themselves. A host's atom between the sites, with an empty site beside it, has sometimes just swung aside by about 1 Å, with its bonds whole. A small v is a vacancy.", "notes_with_values_in_HSE06_unless_they_name_another_method": ["Some of these results are doubtful; see the notes after them."], "band_gap_eV": {"HSE06": 7.82, "DD-r²SCAN": 10.58, "HISS": 8.97, "r²SCAN": 6.61}, "level_above_valence_band_eV": {"HSE06": 7.0, "DD-r²SCAN": 8.6, "HISS": 7.86, "r²SCAN": 5.85}, "distance_between_the_minima_u½Å": {"HSE06": 8.64, "DD-r²SCAN": 13.37, "HISS": 8.38, "r²SCAN": 8.97}, "longest_move_of_an_atom_Å": {"HSE06": 0.78, "DD-r²SCAN": 1.73, "HISS": 0.74, "r²SCAN": 0.82}, "part_of_each_relaxation_energy_from_ions_beyond_the_cell_eV": 0.33, "states": [{"charge": -2, "net_spin_μB": 0, "structure_in_HSE06": "One O lies between the sites, with 1 O at 1.40 Å and 2 Si at 1.81 to 1.94 Å. One O lies between the sites, with 1 O at 1.40 Å and 2 Si at 1.79 to 2.07 Å. Those two atoms are 1.40 Å apart.", "relaxation_energy_eV": {"HSE06": 3.41, "DD-r²SCAN": 5.31, "HISS": 4.01, "r²SCAN": 2.82}, "phonon_energy_meV": {"HSE06": 31, "DD-r²SCAN": 92, "HISS": 36, "r²SCAN": 29}, "Huang_Rhys_factor": {"HSE06": 100.0, "DD-r²SCAN": 57.0, "HISS": 110.0, "r²SCAN": 89.0}}, {"charge": -3, "net_spin_μB": 1, "structure_in_HSE06": "One O lies between the sites, with 2 Si at 1.63 to 1.70 Å. One O lies between the sites, with 2 Si at 1.75 to 1.78 Å and 2 O at 2.06 to 2.12 Å. One O lies between the sites, with 2 Si at 1.68 to 1.75 Å and 2 O at 2.06 to 2.19 Å. A 2-fold site of O is empty, 1.03 Å from the O, 1.86 Å from the O and 1.55 Å from the O.", "relaxation_is_a_rough_one_from_an_extended_curve_in": "HSE06, DD-r²SCAN, HISS and r²SCAN", "relaxation_energy_eV": {"HSE06": 4.94, "DD-r²SCAN": 5.28, "HISS": 5.49, "r²SCAN": 4.22}, "phonon_energy_meV": {"HSE06": 24, "DD-r²SCAN": 40, "HISS": 25, "r²SCAN": 24}, "Huang_Rhys_factor": {"HSE06": 190.0, "DD-r²SCAN": 130.0, "HISS": 210.0, "r²SCAN": 160.0}}], "electron_capture": {"reaction": "O_i–O_i(-2) + e⁻ → O_i–O_i(-3)", "centre": "repulsive", "energy_released_eV": {"HSE06": 0.82, "DD-r²SCAN": 1.98, "HISS": 1.12, "r²SCAN": 0.76}, "Marcus's_barrier_eV": {"HSE06": 0.67, "DD-r²SCAN": 0.52, "HISS": 0.69, "r²SCAN": 0.54}, "absorbed_light_that_frees_the_carrier_eV": {"HSE06": 4.23, "DD-r²SCAN": 7.29, "HISS": 5.13, "r²SCAN": 3.58}, "doubts_on_the_cross_section": "A point charge overstates the repulsion of so heavy or weakly screened a carrier.", "direct_multiphonon_cross_section_at_300_K_cm²": {"HSE06": "under 1e-24", "HISS": "under 1e-24", "r²SCAN": "under 1e-24"}, "in_HSE06": {"coupling_eV_per_u½Å": 0.0074, "coupling_taken_at": "O_i–O_i(-3)", "Sommerfeld_factor_at_300_K": 1.3e-08}}, "hole_capture": {"reaction": "O_i–O_i(-3) + h⁺ → O_i–O_i(-2)", "centre": "attractive", "energy_released_eV": {"HSE06": 7.0, "DD-r²SCAN": 8.6, "HISS": 7.86, "r²SCAN": 5.85}, "barrier_on_the_curves_eV": {"HSE06": "not found, as the level stops moving", "DD-r²SCAN": "not found, as the level stops moving", "HISS": "not found, as too few points count", "r²SCAN": "not found, as the level stops moving"}, "Marcus's_barrier_eV": {"HSE06": 0.48, "DD-r²SCAN": 0.52, "HISS": 0.51, "r²SCAN": 0.38}, "emitted_light_eV": {"HSE06": 3.59, "DD-r²SCAN": 3.29, "HISS": 3.85, "r²SCAN": 3.03}, "its_width_at_0_K_eV": {"HSE06": 0.59, "HISS": 0.63, "r²SCAN": 0.55}, "no_cross_section": "No usable electron–phonon coupling was obtained."}, "agreement_between_methods": {"the_level_lies": {"in the gap's upper half": "HSE06, DD-r²SCAN, HISS and r²SCAN"}, "the_electron's_capture_is": {"not inverted": "HSE06, DD-r²SCAN, HISS and r²SCAN"}, "the_hole's_capture_is": {"inverted": "HSE06, DD-r²SCAN, HISS and r²SCAN"}, "range_of_λ_among_the_hybrids_as_percent_of_its_mean": 24}, "atoms_in_HSE06": {"orbital_that_takes_the_carrier": "By Löwdin's projections at x = 0.43 and one k-point, which can make like atoms differ, it has 42% on O2 (mostly p), 38% on O1 (mostly p), 8% on O3 (mostly p) and 8% on O4 (mostly p), and 0% on the half of the atoms that is furthest from the defect.", "bonds_and_near_distances_that_change_most_Å_from_-2_to_-3": ["O2–O1 1.399 → 2.058", "Si4–O1 2.069 → 1.748", "Si3–O2 1.944 → 1.780", "Si1–O1 1.795 → 1.680", "O3–Si1 1.719 → 1.786", "Si4–O6 1.633 → 1.695"], "columns": "atom | place at x = 0, in Å from the defect's middle | move to x = 1, in Å | moments at x = 0 and 1, in μB | Bader charges likewise", "nearest_atoms": ["O1 | -0.22 0.51 0.42 | -0.73 -0.27 -0.01 | 0.00 0.24 | -0.84 -1.46", "O2 | 0.22 -0.51 -0.42 | -0.02 -0.44 -0.38 | 0.00 0.53 | -0.90 -1.19", "Si1 | -0.50 0.00 2.12 | 0.06 0.06 -0.12 | 0.00 0.00 | 3.33 3.33", "Si2 | 0.55 -2.11 0.34 | 0.20 -0.09 -0.06 | 0.00 0.01 | 3.33 3.34", "Si3 | 1.88 -0.45 -1.44 | -0.08 0.03 0.03 | 0.00 0.01 | 3.34 3.34", "Si4 | -1.78 1.88 0.43 | 0.01 -0.09 0.05 | 0.00 0.01 | 3.33 3.33", "O3 | -1.37 1.47 1.96 | 0.15 0.19 0.10 | 0.00 0.05 | -1.63 -1.62", "O4 | 1.73 -1.99 -0.92 | 0.35 0.04 0.12 | 0.00 0.14 | -1.63 -1.56", "O5 | -0.39 -1.56 1.60 | 0.71 0.14 0.04 | 0.00 0.00 | -1.65 -1.66", "O6 | -2.77 0.84 -0.35 | -0.26 0.28 -0.07 | 0.00 0.00 | -1.68 -1.66"]}, "curves_in_HSE06": {"columns": "x | Q in u½Å | the cell's energy in eV above its own minimum, of O_i–O_i(-2) | of O_i–O_i(-3). Brackets mark a point that the curve leaves out, as one charge's electrons are changing their state there or before it, and a dash one that wasn't obtained.", "points": ["-0.46 | -3.96 | 2.610 | (5.248)", "-0.35 | -3.01 | 1.418 | (4.070)", "-0.24 | -2.07 | 0.625 | (3.287)", "-0.14 | -1.22 | 0.202 | (2.873)", "0.00 | 0.00 | 0.000 | (2.682)", "0.14 | 1.23 | 0.155 | (2.844)", "0.29 | 2.47 | 0.527 | 2.310", "0.43 | 3.70 | 0.996 | 1.457", "0.57 | 4.94 | 1.491 | 0.827", "0.71 | 6.17 | 1.987 | 0.380", "0.86 | 7.41 | 2.501 | 0.100", "1.00 | 8.64 | 3.075 | 0.000", "1.17 | 10.12 | 3.915 | 0.167", "1.32 | 11.41 | 4.828 | 0.626", "1.47 | 12.68 | 5.946 | 1.423", "1.61 | 13.95 | (7.361) | 2.619"]}, "host_crystal": {"primitive_cell_Å": ["4.9192 0.0000 0.0000", "-2.4596 4.2602 0.0000", "0.0000 0.0000 5.4160"], "supercell_matrix": [[-2, 1, 0], [-2, -3, 0], [2, 1, 2]], "nearest_image_Å": 13, "means_over_directions_in_r²SCAN": {"optical_permittivity": 2.4, "static_permittivity": 4.5, "mean_longitudinal_optical_phonon_meV": 124}, "masses_of_one_band_and_valley_in_HSE06": {"electron": {"density_of_states": 0.49, "harmonic_mean": 0.49}, "hole": {"density_of_states": 4.2, "harmonic_mean": 3.0}}}, "notes_on_the_results": {"notes_with_values_in_HSE06_unless_they_name_another_method": ["This O_i–O_i(-2) lies 0.04 eV above the lowest that was found at that charge. The level between the two charges' lowest states is at 7.04 eV from the valence band's edge.", "At the other charge's structure O_i–O_i(-2) has a lower electronic state than the one whose values are given: by 0.28 eV in HSE06 (net spin 0 μB), 1.78 eV in DD-r²SCAN (net spin 2 μB), 0.50 eV in HISS (net spin 0 μB) and 0.13 eV in r²SCAN (net spin 0 μB).", "In the search for starts this pair at -3 lay above its separated parts at every Fermi level, so there it isn't bound, and would last only while they can't move.", "In HSE06, DD-r²SCAN, HISS and r²SCAN the charge correction of O_i–O_i(-3) is large or fits poorly, so the level is less sure.", "In HSE06, DD-r²SCAN and r²SCAN the level stops moving along the line before it reaches the valence band. An excited state, which an extended curve may follow, or other motions could still take it there, so this doesn't show that holes are captured slowly.", "In HSE06, HISS and r²SCAN an atom moves by over 0.6 Å, so one straight vibration describes the change only roughly.", "In DD-r²SCAN an atom ended over 0.25 Å from its start, so the values are for another structure than HSE06's.", "In DD-r²SCAN the carrier changes its orbital on the defect between the minima. The curves keep to one orbital, so barriers beyond that change are less sure.", "In DD-r²SCAN a curve has a hump between the minima, so the straight line is a poor path, and its barriers, phonon energies and cross-sections may be far off.", "A level that involves a strongly relaxed state can depend on the cell. "]}, "run_times": ["HSE06 relaxation and search for lower electronic states in our DFT code, 3 runs (146 atoms): 22 to 57 s each on one H100.", "HSE06 in our DFT code: both charges' relaxations, the points of both curves, and the searches for lower electronic states (146 atoms): 167 s on one H100.", "HSE06 relaxation of the perfect supercell, and band edges in the primitive cell, in our DFT code (144 atoms): 15 s on one H200.", "HSE06 electron–phonon couplings with the band edges in our DFT code (146 atoms): 79 s on one H100.", "DD-r²SCAN in our DFT code: both charges' relaxations, the points of both curves, and the searches for lower electronic states (146 atoms): 332 s on one H100.", "DD-r²SCAN relaxation of the perfect supercell, and band edges in the primitive cell, in our DFT code (144 atoms): 14 s on one H200.", "HISS in our DFT code: both charges' relaxations, the points of both curves, and the searches for lower electronic states (146 atoms): 204 s on one H100.", "HISS relaxation of the perfect supercell, and band edges in the primitive cell, in our DFT code (144 atoms): 24 s on one H200.", "r²SCAN in our DFT code: both charges' relaxations, the points of both curves, and the searches for lower electronic states (146 atoms): 832 s on 32 vCPUs (AMD EPYC 9755).", "r²SCAN relaxation of the perfect supercell, and band edges in the primitive cell, in our DFT code (144 atoms): 10 s on 32 vCPUs (AMD EPYC)."]}